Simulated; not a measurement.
{"formula": "FeRuO4", "space_group": "I4_1md", "property": "band gap and magnetic moments under pressure", "method": {"name": "r²SCAN+U (U = 2.5 eV on Fe), from cells of slightly less and more volume with the shape and atoms relaxed, at 0 K", "program": "dft", "known_error": "In our tests of r²SCAN on nine mostly stiff crystals without moments, the gap's dE/d ln V was on average 1.0 eV from the measured one and its dE/dP 7 meV per GPa, though a soft crystal's error per GPa can be many times that, and those tests say nothing of a magnet's slopes."}, "notes": ["The remaining notes are on the crystal's structure and ground state.", "r²SCAN+U can choose the wrong magnetic order, or give one to a crystal that really has none."], "caution": "Some of these results are doubtful; see the notes after them.", "values": {"gap_slope_with_pressure_meV_per_GPa": null, "gap_slope_with_log_volume_eV": null, "least_direct_gap_slope_with_log_volume_eV": 1.02, "log_moment_slope_with_log_volume": 0.55, "hydrostatic_bulk_modulus_GPa": 212}, "structure": {"cell": {"a": 6.468, "c": 6.033}, "sites": [["Fe", "4a", 0, 0, 0], ["Ru", "4a", 0, 0, 0.4877], ["O", "8b", 0, 0.1981, 0.2525], ["O", "8b", 0, 0.1974, 0.7339]], "relaxed_in": "r²SCAN+U (U = 2.5 eV on Fe)", "starting_structure": "a calculated one from the Alexandria database"}, "ground_state": {"method": "r²SCAN+U", "program": "dft", "energy_above_hull_meV_per_atom": 0, "band_gap_eV": 0.33, "magnetic_order": "antiferromagnetic"}, "notes_on_the_results": {"notes": ["With 1% less and more volume (steps of 0.01 in ln V), and the shape and atoms relaxed, in the same magnetic order, the pressure changes by +2.17 and −2.07 GPa, which is a bulk modulus of 212 GPa. Each 1% of volume changes a by 0.38% and c by 0.25%.", "The r²SCAN+U gap changes by −23 meV when squeezed and by +10 meV when stretched. Those make no single slope, as the bottom of the conduction bands moves to another k-point when squeezed. The squeezed side alone gives a dE/d ln V of 2.28 eV and the stretched side 1.03, and neither counts as a result.", "The least direct gap changes by −10 meV when squeezed and by +10 meV when stretched, so its dE/d ln V is 1.02 eV and its dE/dP is −4.8 meV per GPa.", "The integral of the spin density's size, which is 1.12 μB per atom, changes by −0.56% when squeezed and by +0.54% when stretched, so d ln m/d ln V is 0.55.", "The remaining notes are on the crystal's structure and ground state.", "The crystal has moments on Ru, which has no U, and in our tests on such compounds the gap in r²SCAN+U was typically a third of HSE06's.", "The ground state leaves out spin–orbit coupling, which is strong on Ru, and can change or remove the moments, and with them the order and any gap."]}, "run_times": {"this_property": ["r²SCAN+U relaxation in a fixed cell, 5 runs (12 atoms, 7×7×7 k-mesh, spin-polarised): from 17 s (1 step) to 37 s (6 steps) on 16 vCPUs (AMD EPYC), summing to 2.1 min.", "r²SCAN+U single point with band energies, 3 runs (12 atoms, 7×7×7 k-mesh, spin-polarised): from 15 s to 17 s (both of those: bands at 56 k-points) on 16 vCPUs (AMD EPYC), summing to 48 s.", "Together these used 46 vCPU-minutes."]}}